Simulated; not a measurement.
{"series": "Ions by the loss of F from WF₆₋ₙClₙ, in the gas", "what_changes": "the number of F ligands that Cl replaces, n", "about": "These values are gathered from the members' own records, and the series may have further members that aren't given here. A pair of members is compared in the methods that have both. The methods disagree on it if two put it in opposite orders, each by more than any stated margin, and it's otherwise too close to tell if one is within that margin. Signs are counted likewise. A percentage is null where the mean size is within the margin. Agreement between methods doesn't show that they're right.", "quantities": [{"quantity": "the threshold at 0 K of dissociative attachment, with the electron on what is lost, in eV", "methods_and_checks": ["A threshold is the least energy that an electron has to bring for the parts at rest, with no barrier or resonance calculated, and a negative one means that the step gives out energy. Single points in PySCF, in a triple-zeta basis with diffuse functions (quadruple zeta for CCSD(T)), on ωB97X-D3(BJ) structures, with a shared spin–orbit shift and, unless the value is vertical, zero-point energy. A member may never have been made. Each ion has the lowest form that any start reached. Other isomers weren't searched for, and may lie lower. Thresholds of attachment aren't checked against measurements."], "members": [{"member": "e⁻ + WF6 → WF5 + F⁻", "ωB97M-V": 1.58, "PBE0-D3(BJ)": 1.73, "r²SCAN-D4": 2.13, "B2GP-PLYP-D3(BJ)": 1.71, "CCSD(T)": 1.67}, {"member": "e⁻ + WF5Cl → WF4Cl + F⁻", "ωB97M-V": 1.19, "PBE0-D3(BJ)": 1.37, "r²SCAN-D4": 1.76, "B2GP-PLYP-D3(BJ)": 1.35, "CCSD(T)": 1.28}, {"member": "e⁻ + WF4Cl2 → WF3Cl2 + F⁻", "ωB97M-V": 0.89, "PBE0-D3(BJ)": 1.09, "r²SCAN-D4": 1.47, "B2GP-PLYP-D3(BJ)": 1.07, "CCSD(T)": 1.0}, {"member": "e⁻ + WF3Cl3 → WF2Cl3 + F⁻", "ωB97M-V": 0.59, "PBE0-D3(BJ)": 0.8, "r²SCAN-D4": 1.18, "B2GP-PLYP-D3(BJ)": 0.81, "CCSD(T)": 0.71}, {"member": "e⁻ + WF2Cl4 → WFCl4 + F⁻", "ωB97M-V": 0.42, "PBE0-D3(BJ)": 0.64, "r²SCAN-D4": 1.02, "B2GP-PLYP-D3(BJ)": 0.65, "CCSD(T)": 0.55}, {"member": "e⁻ + WFCl5 → WCl5 + F⁻", "ωB97M-V": 0.24, "PBE0-D3(BJ)": 0.5, "r²SCAN-D4": 0.86, "B2GP-PLYP-D3(BJ)": 0.51, "CCSD(T)": 0.39}], "agreement": {"margin": 0.05, "all methods": {"on_each_member's_sign": {"agree": 6, "disagree": 0}, "on_each_pair's_order": {"agree": 15, "disagree": 0}}, "PBE0-D3(BJ) against ωB97M-V": {"on_each_member's_sign": {"agree": 6, "disagree": 0}, "on_each_pair's_order": {"agree": 15, "disagree": 0}, "mean_difference": 0.203, "mean_absolute_difference_as_percent_of_the_mean_size": 24.8, "mean_absolute_difference_in_changes_between_members_as_percent_of_their_mean_size": 7.3}, "r²SCAN-D4 against ωB97M-V": {"on_each_member's_sign": {"agree": 6, "disagree": 0}, "on_each_pair's_order": {"agree": 15, "disagree": 0}, "mean_difference": 0.585, "mean_absolute_difference_as_percent_of_the_mean_size": 71.5, "mean_absolute_difference_in_changes_between_members_as_percent_of_their_mean_size": 4.8}, "B2GP-PLYP-D3(BJ) against ωB97M-V": {"on_each_member's_sign": {"agree": 6, "disagree": 0}, "on_each_pair's_order": {"agree": 15, "disagree": 0}, "mean_difference": 0.198, "mean_absolute_difference_as_percent_of_the_mean_size": 24.2, "mean_absolute_difference_in_changes_between_members_as_percent_of_their_mean_size": 10.2}, "CCSD(T) against ωB97M-V": {"on_each_member's_sign": {"agree": 6, "disagree": 0}, "on_each_pair's_order": {"agree": 15, "disagree": 0}, "mean_difference": 0.115, "mean_absolute_difference_as_percent_of_the_mean_size": 14.1, "mean_absolute_difference_in_changes_between_members_as_percent_of_their_mean_size": 4.6}}}, {"quantity": "the threshold at 0 K of dissociative ionisation, in eV", "methods_and_checks": ["A threshold is the least energy that an electron has to bring for the parts at rest, with no barrier or resonance calculated, and a negative one means that the step gives out energy. Single points in PySCF, in a triple-zeta basis with diffuse functions (quadruple zeta for CCSD(T)), on ωB97X-D3(BJ) structures, with a shared spin–orbit shift and, unless the value is vertical, zero-point energy. A member may never have been made. Each ion has the lowest form that any start reached. Other isomers weren't searched for, and may lie lower. The check that follows covers only the members that are marked as within it. On 16 measured thresholds of dissociative ionisation (of halomethanes, three hydrides and three carbonyls), ωB97M-V is off by a mean of 0.25 eV (2.1%), which passes the limit of 3% that was set beforehand, as do its trends."], "members": [{"member": "e⁻ + WF6 → WF5⁺ + F + 2 e⁻", "ωB97M-V": 14.09, "PBE0-D3(BJ)": 13.96, "r²SCAN-D4": 14.12, "B2GP-PLYP-D3(BJ)": 14.06, "CCSD(T)": 14.12}, {"member": "e⁻ + WF5Cl → WF4Cl⁺ + F + 2 e⁻", "ωB97M-V": 13.53, "PBE0-D3(BJ)": 13.4, "r²SCAN-D4": 13.57, "B2GP-PLYP-D3(BJ)": 13.47, "CCSD(T)": 13.53}, {"member": "e⁻ + WF4Cl2 → WF3Cl2⁺ + F + 2 e⁻", "ωB97M-V": 13.14, "PBE0-D3(BJ)": 13.02, "r²SCAN-D4": 13.21, "B2GP-PLYP-D3(BJ)": 13.06, "CCSD(T)": 13.13}, {"member": "e⁻ + WF3Cl3 → WF2Cl3⁺ + F + 2 e⁻", "ωB97M-V": 12.74, "PBE0-D3(BJ)": 12.64, "r²SCAN-D4": 12.83, "B2GP-PLYP-D3(BJ)": 12.67, "CCSD(T)": 12.73}, {"member": "e⁻ + WF2Cl4 → WFCl4⁺ + F + 2 e⁻", "ωB97M-V": 12.59, "PBE0-D3(BJ)": 12.47, "r²SCAN-D4": 12.67, "B2GP-PLYP-D3(BJ)": 12.47, "CCSD(T)": 12.55}, {"member": "e⁻ + WFCl5 → WCl5⁺ + F + 2 e⁻", "ωB97M-V": 12.4, "PBE0-D3(BJ)": 12.26, "r²SCAN-D4": 12.48, "B2GP-PLYP-D3(BJ)": 12.27, "CCSD(T)": 12.35}], "agreement": {"margin": 0.05, "all methods": {"on_each_member's_sign": {"agree": 6, "disagree": 0}, "on_each_pair's_order": {"agree": 15, "disagree": 0}}, "PBE0-D3(BJ) against ωB97M-V": {"on_each_member's_sign": {"agree": 6, "disagree": 0}, "on_each_pair's_order": {"agree": 15, "disagree": 0}, "mean_difference": -0.123, "mean_absolute_difference_as_percent_of_the_mean_size": 0.9, "mean_absolute_difference_in_changes_between_members_as_percent_of_their_mean_size": 2.1}, "r²SCAN-D4 against ωB97M-V": {"on_each_member's_sign": {"agree": 6, "disagree": 0}, "on_each_pair's_order": {"agree": 15, "disagree": 0}, "mean_difference": 0.065, "mean_absolute_difference_as_percent_of_the_mean_size": 0.5, "mean_absolute_difference_in_changes_between_members_as_percent_of_their_mean_size": 3.7}, "B2GP-PLYP-D3(BJ) against ωB97M-V": {"on_each_member's_sign": {"agree": 6, "disagree": 0}, "on_each_pair's_order": {"agree": 15, "disagree": 0}, "mean_difference": -0.0817, "mean_absolute_difference_as_percent_of_the_mean_size": 0.6, "mean_absolute_difference_in_changes_between_members_as_percent_of_their_mean_size": 5.9}, "CCSD(T) against ωB97M-V": {"on_each_member's_sign": {"agree": 6, "disagree": 0}, "on_each_pair's_order": {"agree": 15, "disagree": 0}, "mean_difference": -0.0133, "mean_absolute_difference_as_percent_of_the_mean_size": 0.2, "mean_absolute_difference_in_changes_between_members_as_percent_of_their_mean_size": 4.5}}}, {"quantity": "the threshold at 0 K of dissociative attachment, with the electron on what remains, in eV", "methods_and_checks": ["A threshold is the least energy that an electron has to bring for the parts at rest, with no barrier or resonance calculated, and a negative one means that the step gives out energy. Single points in PySCF, in a triple-zeta basis with diffuse functions (quadruple zeta for CCSD(T)), on ωB97X-D3(BJ) structures, with a shared spin–orbit shift and, unless the value is vertical, zero-point energy. A member may never have been made. Each ion has the lowest form that any start reached. Other isomers weren't searched for, and may lie lower. Thresholds of attachment aren't checked against measurements."], "members": [{"member": "e⁻ + WF6 → WF5⁻ + F", "note": "CCSD(T) is unsure, since its triples move it by 0.60 eV for this value.", "ωB97M-V": 2.57, "PBE0-D3(BJ)": 2.71, "r²SCAN-D4": 3.29, "B2GP-PLYP-D3(BJ)": 2.79, "CCSD(T)": 2.62}, {"member": "e⁻ + WF5Cl → WF4Cl⁻ + F", "note": "CCSD(T) is unsure, since its triples move it by 0.72 eV for this value.", "ωB97M-V": 1.85, "PBE0-D3(BJ)": 2.1, "r²SCAN-D4": 2.79, "B2GP-PLYP-D3(BJ)": 2.17, "CCSD(T)": 1.96}, {"member": "e⁻ + WF4Cl2 → WF3Cl2⁻ + F", "note": "CCSD(T) is unsure, since its triples move it by 0.76 eV for this value.", "ωB97M-V": 1.14, "PBE0-D3(BJ)": 1.44, "r²SCAN-D4": 2.11, "B2GP-PLYP-D3(BJ)": 1.53, "CCSD(T)": 1.3}, {"member": "e⁻ + WF3Cl3 → WF2Cl3⁻ + F", "note": "CCSD(T) is unsure, since its triples move it by 0.79 eV for this value.", "ωB97M-V": 0.73, "PBE0-D3(BJ)": 1.07, "r²SCAN-D4": 1.72, "B2GP-PLYP-D3(BJ)": 1.19, "CCSD(T)": 0.93}, {"member": "e⁻ + WF2Cl4 → WFCl4⁻ + F", "note": "CCSD(T) is unsure, since its triples move it by 0.82 eV for this value.", "ωB97M-V": 0.37, "PBE0-D3(BJ)": 0.75, "r²SCAN-D4": 1.38, "B2GP-PLYP-D3(BJ)": 0.89, "CCSD(T)": 0.6}, {"member": "e⁻ + WFCl5 → WCl5⁻ + F", "note": "CCSD(T) is unsure, since its triples move it by 0.85 eV for this value.", "ωB97M-V": 0.0, "PBE0-D3(BJ)": 0.42, "r²SCAN-D4": 1.03, "B2GP-PLYP-D3(BJ)": 0.6, "CCSD(T)": 0.28}], "agreement": {"margin": 0.05, "all methods": {"on_each_member's_sign": {"agree": 5, "disagree": 0, "too_close_to_tell": 1}, "on_each_pair's_order": {"agree": 15, "disagree": 0}}, "PBE0-D3(BJ) against ωB97M-V": {"on_each_member's_sign": {"agree": 5, "disagree": 0, "too_close_to_tell": 1}, "on_each_pair's_order": {"agree": 15, "disagree": 0}, "mean_difference": 0.305, "mean_absolute_difference_as_percent_of_the_mean_size": 27.5, "mean_absolute_difference_in_changes_between_members_as_percent_of_their_mean_size": 10.3}, "r²SCAN-D4 against ωB97M-V": {"on_each_member's_sign": {"agree": 5, "disagree": 0, "too_close_to_tell": 1}, "on_each_pair's_order": {"agree": 15, "disagree": 0}, "mean_difference": 0.943, "mean_absolute_difference_as_percent_of_the_mean_size": 85.0, "mean_absolute_difference_in_changes_between_members_as_percent_of_their_mean_size": 10.1}, "B2GP-PLYP-D3(BJ) against ωB97M-V": {"on_each_member's_sign": {"agree": 5, "disagree": 0, "too_close_to_tell": 1}, "on_each_pair's_order": {"agree": 15, "disagree": 0}, "mean_difference": 0.418, "mean_absolute_difference_as_percent_of_the_mean_size": 37.7, "mean_absolute_difference_in_changes_between_members_as_percent_of_their_mean_size": 14.5}, "CCSD(T) against ωB97M-V": {"on_each_member's_sign": {"agree": 5, "disagree": 0, "too_close_to_tell": 1}, "on_each_pair's_order": {"agree": 15, "disagree": 0}, "mean_difference": 0.172, "mean_absolute_difference_as_percent_of_the_mean_size": 15.5, "mean_absolute_difference_in_changes_between_members_as_percent_of_their_mean_size": 8.8}}}]}